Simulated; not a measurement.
{"formula": "SrCo2(AsO4)2", "space_group": "P-1", "property": "lattice thermal conductivity", "of": {"temperature_K": 300}, "method": {"name": "the phonons' Boltzmann equation with three-phonon, four-phonon and isotope scattering but none by spins, and wave-like tunnelling between branches, on forces from r²SCAN+U", "program": "The DFT code, phono3py 4.13 and FourPhonon 1.3, with our own scripts for the force constants", "known_error": "In our test of r²SCAN near 300 K on 7 crystals with such strongly damped phonons, it was typically a factor of 1.4 from the measured value, and mostly too low. None of those was a metal or a magnet, or held hydrogen."}, "notes": ["The crystal is taken as perfectly ordered, and any mixing of its elements on one kind of site, as in a solid solution, would usually lower the conductivity, and greatly if their masses differ widely.", "The conductivity is a mean over directions, for the perfect lattice as it is at 0 K, whether or not that survives to this temperature.", "The force constants were fitted to the forces in 70 randomly displaced supercells, with Born charges found by perturbation theory with PBEsol+U, on the crystal as relaxed in that, with a U of 3.32 eV on Co.", "The forces are those of the antiferromagnetic state that was calculated, at 0 K. Heat that the spins carry is left out, and so is their scattering of phonons. That scattering would lower the lattice's part, above all where the spins are disordered. In our test at 300 K, MnF₂, MnO and MnTe, and NiO and Fe₂O₃ with a U, came out at 0.7 to 1.4 times their measured conductivities, but Cr₂O₃ at 3.4 times.", "The strongest bonds set the cubic forces' share, which says little of a loosely held atom.", "The carriers' medians are weighted by the heat that each mode carries, and that of the free path needn't be the product of the other two. These medians follow whichever modes still carry the heat, so more scattering can raise them.", "Branches are counted from the lowest at each wavevector.", "The phonons' mesh has 245 wavevectors, and a listed mode's share of the heat is that of all its equivalent wavevectors together. The modes nearest Γ also stand for the longer waves that the mesh misses, so their shares, and those of the lowest frequencies, depend on the mesh. The four-phonon rates are sampled at random, so the lifetime and share of a mode that is scattered mostly that way can be far off.", "Tunnelling between branches is in the conductivity, and is left out of the shares of the heat and of the medians.", "An element's sites are numbered in the order in which the structure lists them.", "The heat capacity and the diffusivity too are the vibrations' alone.", "Wavevectors q are in the reciprocal axes of the conventional cell.", "The remaining notes are on the crystal's structure and ground state.", "In our tests on oxides, the gap in r²SCAN with a U missed measured ones by 0.5 eV on average, and was about as often too wide as too narrow.", "r²SCAN+U can choose the wrong magnetic order, or give one to a crystal that really has none."], "caution": "Some of these results are doubtful; see the notes after them.", "structure": {"cell": {"a": 5.676, "b": 7.008, "c": 9.482, "alpha": 106.72, "beta": 106.86, "gamma": 98.77}, "sites": [["Sr", "2i", 0.1946, 0.2433, 0.4495], ["Co", "2i", 0.0835, 0.8011, 0.9427], ["Co", "2i", 0.3322, 0.2411, 0.8515], ["As", "2i", 0.1585, 0.6815, 0.2605], ["As", "2i", 0.4566, 0.7766, 0.7972], ["O", "2i", 0.0397, 0.319, 0.9148], ["O", "2i", 0.0526, 0.8416, 0.3841], ["O", "2i", 0.1009, 0.4418, 0.2642], ["O", "2i", 0.2487, 0.9309, 0.8078], ["O", "2i", 0.2383, 0.0757, 0.1341], ["O", "2i", 0.3802, 0.6282, 0.6108], ["O", "2i", 0.4134, 0.657, 0.9252], ["O", "2i", 0.4721, 0.7703, 0.2956]], "relaxed_in": "r²SCAN+U (U = 2.3 eV on Co)", "starting_structure": "a calculated one from the Materials Project"}, "values": {"conductivity_W_per_m_K": 1.4, "conductivity_by_axis_W_per_m_K": {"a": 1.6, "b": 1.3, "c": 1.4}, "principal_conductivities_W_per_m_K": [1.2, 1.3, 1.6], "isotopically_pure_conductivity_W_per_m_K": 1.4, "conductivity_in_100_nm_grains_W_per_m_K": 1.2, "conductivity_by_axis_within_one_100_nm_grain_W_per_m_K": {"a": 1.4, "b": 1.2, "c": 1.2}, "frequency_below_which_heat_is_carried_in_100_nm_grains_cm-1": {"50%": 52, "90%": 196}, "percent_of_heat_by_the_lowest_three_branches_in_100_nm_grains": 66, "lattice_thermal_diffusivity_mm2_per_s": 0.57, "isochoric_heat_capacity_MJ_per_m3_K": 2.43, "heat_carriers": {"median_free_path_nm": 12, "median_speed_km_per_s": 2.6, "median_lifetime_ps": 3.9, "percent_of_heat_capacity_that_carries_half_the_heat": 0.46}, "frequency_below_which_heat_is_carried_cm-1": {"50%": 51, "90%": 167}, "percent_of_heat_by_frequency_cm-1": {"0 to 50": 48, "50 to 100": 31, "100 to 150": 9, "150 to 200": 3, "200 to 250": 2, "250 to 300": 1, "300 to 350": 1, "over 350": 5}, "percent_of_heat_by_branch": {"1": 18, "2": 33, "3": 21, "4": 2, "5": 2, "6": 2, "7 to 78": 23}, "modes_that_carry_the_most_heat": [{"branch": 3, "at": "q = (1/7, 0, −1/7)", "equivalent_wavevectors": 2, "frequency_cm-1": 52, "speed_km_per_s": 5.5, "lifetime_ps": 6.8, "percent_of_heat": 4.5}, {"branch": 2, "at": "q = (0, 0, 1/5)", "equivalent_wavevectors": 2, "frequency_cm-1": 25, "speed_km_per_s": 3.1, "lifetime_ps": 23, "percent_of_heat": 4.0}, {"branch": 3, "at": "q = (0, 1/7, −1/7)", "equivalent_wavevectors": 2, "frequency_cm-1": 34, "speed_km_per_s": 4.8, "lifetime_ps": 9.4, "percent_of_heat": 3.8}, {"branch": 2, "at": "q = (0, 1/7, 2/35)", "equivalent_wavevectors": 2, "frequency_cm-1": 23, "speed_km_per_s": 2.7, "lifetime_ps": 22, "percent_of_heat": 3.1}, {"branch": 1, "at": "q = (1/7, 0, −1/7)", "equivalent_wavevectors": 2, "frequency_cm-1": 24, "speed_km_per_s": 2.7, "lifetime_ps": 19, "percent_of_heat": 3.1}, {"branch": 3, "at": "q = (1/7, −1/7, 0)", "equivalent_wavevectors": 2, "frequency_cm-1": 51, "speed_km_per_s": 4.7, "lifetime_ps": 6.8, "percent_of_heat": 3.0}, {"branch": 2, "at": "q = (1/7, 0, −1/7)", "equivalent_wavevectors": 2, "frequency_cm-1": 25, "speed_km_per_s": 2.9, "lifetime_ps": 16, "percent_of_heat": 2.8}, {"branch": 2, "at": "q = (0, 1/7, −1/7)", "equivalent_wavevectors": 2, "frequency_cm-1": 23, "speed_km_per_s": 3.0, "lifetime_ps": 17, "percent_of_heat": 2.6}], "heat_capacity_weighted_anharmonic_linewidth_percent_of_frequency": 4.7, "cubic_forces_at_classical_thermal_displacements_percent_of_harmonic": 16, "four_phonon_percent_of_heat_carrying_phonons_scattering": 21, "tunnelling_percent_of_conductivity": 32}, "ground_state": {"method": "r²SCAN+U", "program": "dft", "energy_above_hull_meV_per_atom": 0, "magnetic_order": "antiferromagnetic"}, "notes_on_the_results": {"notes": ["Those differ slightly, which adds to the error of any difference between the runs, and can by itself fail a check.", "The direction of the lowest principal value lies 23° from the normal to a and b.", "The conductivity would be 21% higher without four-phonon scattering, and unchanged in the relaxation-time approximation.", "Our own correction for the longest sound waves, which phono3py's mesh samples poorly, gives 13% of the conductivity.", "The grains' walls are taken to scatter every phonon. The conductivity in grains includes 0.44 W/(m K) of tunnelling, which was calculated again with the walls' scattering added to the modes' widths. The values by axis within one grain include tunnelling.", "Tunnelling isn't calculated again for the mean values without four-phonon scattering and with one isotope of each element, but is held at 0.44 W/(m K).", "By the fitted force constants, the lowest optical mode at Γ is 70 cm⁻¹, with 48% of its kinetic energy on Sr, 25% on O (11% on O2), 14% on As (12% on As1) and 13% on Co (11% on Co2); and the lowest mode of the waves that double the cell, at q = (1/2, 1/2, 1/2), is 33 cm⁻¹, with 39% of its kinetic energy on Co (34% on Co2), 29% on O (13% on O7) and 27% on As (23% on As2). Under 40 cm⁻¹ the fit can be off by tens of cm⁻¹, and can hide a weak instability. A mode can be low because its atoms are heavy, so these shares needn't show which atom is held most loosely.", "At 300 K its phonons are strongly damped. Heat then also shifts their frequencies, which is left out, and can change the value by a third or more.", "A separate calculation of its harmonic spectrum, by frozen waves, found no imaginary mode at its own wavevectors."]}, "run_times": {"this_property": ["Drawing of randomly displaced supercells: 9 s on 4 vCPUs (AMD EPYC).", "r²SCAN+U single point, 60 runs (spin-polarised): from 64 s (156 atoms, 1 k-point) to 40 min (260 atoms, 4 k-points) on 16 vCPUs (AMD EPYC), summing to 10 h.", "r²SCAN+U single point, 2 runs (260 atoms, spin-polarised): 11 min (2 k-points) and 32 min (4 k-points) on 32 vCPUs (AMD EPYC).", "r²SCAN+U single point, with its SCF unconverged, 10 runs (spin-polarised): from 39 min to 80 min (both of those: 260 atoms, 1 k-point) on 16 vCPUs (AMD EPYC), summing to 9.5 h.", "r²SCAN+U single point, 10 runs (spin-polarised): from 24 min (260 atoms, 1 k-point) to 95 min (208 atoms, 2 k-points) on 32 vCPUs, summing to 9.7 h.", "r²SCAN+U single point, 2 runs (156 atoms, spin-polarised): 7.2 min (1 k-point) and 13 min (2 k-points) on 16 vCPUs (AMD EPYC).", "PBEsol+U single point, 3 runs (52 atoms, spin-polarised): from 29 s (18 k-points) to 72 s (72 k-points) on 16 vCPUs (AMD EPYC), summing to 2.4 min.", "PBEsol+U search for the lowest filling of the orbitals (52 atoms, 6 k-points, spin-polarised, light settings): 3.1 min on 16 vCPUs (AMD EPYC).", "PBEsol+U relaxation (52 atoms, 18 k-points, spin-polarised, 7 steps): 51 s on 16 vCPUs (AMD EPYC).", "PBEsol+U single point with band energies, 2 runs (52 atoms, 72 k-points, spin-polarised): 71 s (bands at 22 k-points) and 2.0 min (bands at 77 k-points) on 16 vCPUs (AMD EPYC).", "PBEsol+U DFPT permittivity and Born charges with their ground state (52 atoms, 24 k-points, 64-point k-mesh for the field's response in a reduced basis, spin-polarised): 27 min on 32 vCPUs (AMD EPYC).", "phono3py and FourPhonon, phonon Boltzmann transport with three-phonon scattering and randomly sampled four-phonon processes, after a fit of force constants to given forces (26 atoms, 245 three-phonon q-points): 30 min on 16 vCPUs (AMD EPYC).", "Together these used 675 vCPU-hours."]}}